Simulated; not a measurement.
{"step": "iPr-dad* → 2 CH3CH(CH3)NCH*", "abbreviations": {"iPr-dad": "1,4-diisopropyl-1,4-diazabutadiene, C8H16N2"}, "face": "NiSi(111)", "about": "Part of a network of reactions for the thermal atomic layer deposition of NiSi on itself. The slab was cut from the crystal at rev-vdW-DF2's lattice (a = 5.156, b = 3.364, c = 5.600 Å), and is 8.2 Å thick, with its lowest 57% of atoms held and Ni and Si outermost. In rev-vdW-DF2 it had the lowest surface energy, by only 1 to 3%, of 39 endings of 9 low-index faces that aren't polar, each in its smallest cell, at chemical potentials midway between those of the film's equilibria with its two neighbouring solids. In rev-vdW-DF2's tests of this slab with Cl, CO and an adatom, a finer k-mesh than the energies' moved an energy of adsorption by up to 0.01 eV (0.8%), a wider cell (where the site was the same) by 0.009 eV (0.7%), and more held layers by 0.03 eV (2.3%), where the percentages are of those energies' mean size.", "method": "Plane-wave PAW DFT in our DFT code. rev-vdW-DF2 made the structures and vibrations, from starts that learned potentials proposed, and r²SCAN+rVV10, optB88-vdW and RPBE are single points on those structures. optB88-vdW is close kin to rev-vdW-DF2, so their agreement shows little, and RPBE has no dispersion, so it binds large fragments too weakly. A star marks what is adsorbed. Each fragment is alone in its cell on a clean face, where a film that grows is crowded and rough. Energies are electronic, with no zero-point energy unless they say so. The slab is Ni56Si64, with its lowest 68 atoms held, in a cell of 1.54 nm² by 25 Å, with a dipole correction. Its k-mesh is 2×2 shifted for structures and 3×3 shifted for energies, which are extrapolated from a Gaussian smearing of 0.2 eV. Each energy had a search for lower electronic states. rev-vdW-DF2's also tested for a magnet, and the other methods have spin only where it found one. Wavenumbers are with the slab held still, so by the reduced mass the stretch of a bond to one of its atoms is too low, by up to about half where that atom is much the lighter. Reactants and products are each at their lowest found, and apart, from runs that aren't among those timed here. Free molecules and solids were relaxed in rev-vdW-DF2 too, in cells and meshes of their own, and each method has one cutoff for them and the slab. Atoms count as bonded within 1.22 times the sum of their covalent radii plus 0.1 Å, and hollows of different stacking aren't told apart.", "search": "The learned potential PET-MAD began 18 scans and 40 guesses with the bonds half made, and refined the lowest, which it also tried at 24 other places. Another learned potential climbed from 32 copies of the lowest tops. DFT tried 3 of the lowest paths, and a lower one may exist. Moves between sites and conformers are taken to be faster than the step. One calculator jumped between all these structures, which is the likely cause of any warning on its trajectory's energy.", "known_errors": ["Against 15 barriers of small molecules on Ru, Rh, Ir and NiAl, derived from measurements (three are those of functionals that match molecular beams, one of them RPBE), the mean absolute error was 0.41 eV (46% of the mean size) in rev-vdW-DF2, 0.50 (55%) in r²SCAN+rVV10, 0.35 (39%) in optB88-vdW and 0.16 (18%) in RPBE. On average rev-vdW-DF2 put the 7 from the gas 0.56 eV (77%) too low, the 5 splittings on the surface 0.29 eV (31%) too low and the 3 recombinations 0.28 eV (22%) too high. In rev-vdW-DF2, 29 differences between them of over 0.2 eV (0.87 on average) were 58% off, and 86% had the right sign. So rev-vdW-DF2 missed our pass mark (0.2 eV and 25%, with differences under 50% off and 85% right in sign). RPBE met it. Trends between faces are barely tested. No measured case had a halogen, a precursor or a large ligand, or was on Mo or a silicide.", "A random 162 steps were searched again on PET-MAD alone, about three times as hard and from another seed. In rev-vdW-DF2 its top was over 0.1 eV lower (about 14% of a typical barrier) in 24, and that much higher in 11. Only 10 of the lower ones were converged saddles that lead to the products, and those were at most 0.5 eV lower.", "As a test of the program alone, VASP made r²SCAN+rVV10 single points on the same structures for 1099 steps of smaller fragments without spin. Its barriers differed from our DFT code's by a mean 0.004 eV (0.6% of their mean size), and by at most 0.03."], "outcome": "The top is a saddle that was converged on DFT's forces, with a negative curvature along its mode. DFT relaxations from its two sides gave the structures before and after it. Those could stop at 0.05 eV/Å, so either may be a shelf and no true minimum.", "top_above_the_reactants_eV": {"rev-vdW-DF2": 0.69, "r²SCAN+rVV10": 0.79, "optB88-vdW": 0.6, "RPBE": 0.52, "range": "0.27 eV, 42% of their mean size (0.19 eV without RPBE)"}, "top_above_the_free_molecule_eV": {"rev-vdW-DF2": -2.8, "r²SCAN+rVV10": -3.21, "optB88-vdW": -2.89, "RPBE": -0.76, "range": "2.45 eV, 101% of their mean size (0.41 eV without RPBE)", "signs": "agree"}, "reaction_energy_eV": {"rev-vdW-DF2": -0.04, "r²SCAN+rVV10": -0.09, "optB88-vdW": -0.09, "RPBE": -0.28, "range": "0.24 eV, 192% of their mean size (0.05 eV without RPBE)", "signs": "agree"}, "rates": {"about": "By transition-state theory, at kT/h over the highest in free energy of the top and the two sides, with no tunnelling, diffusion or count of equivalent paths. Where two fragments meet, a constant is per site, and is to be multiplied by both coverages. The adsorbate's atoms vibrate harmonically on a rigid slab, with imaginary modes and those under 50 cm⁻¹ raised to that, which understates the entropy of what is loosely bound.", "°C": [200, 300, 400], "forward": {"rev-vdW-DF2_zero_point_change_to_the_top_eV": -0.06, "rev-vdW-DF2_prefactor_over_the_top_at_300_°C_per_s": "3.4e+13", "log10_rate_constant_per_s": {"rev-vdW-DF2": [6.8, 8.1, 8.9], "r²SCAN+rVV10": [5.7, 7.1, 8.2], "optB88-vdW": [7.8, 8.9, 9.6], "RPBE": [8.6, 9.5, 10.2], "range": [2.9, 2.4, 2.0], "range_without_RPBE": [2.1, 1.8, 1.4]}}, "backward": {"rev-vdW-DF2_zero_point_change_to_the_top_eV": 0.02, "rev-vdW-DF2_prefactor_over_the_top_at_300_°C_per_s": "4.9e+12", "log10_rate_constant_per_s": {"rev-vdW-DF2": [4.7, 6.1, 7.1], "r²SCAN+rVV10": [3.1, 4.8, 6.0], "optB88-vdW": [5.1, 6.5, 7.4], "RPBE": [3.9, 5.5, 6.6], "range": [2.0, 1.7, 1.4], "range_without_RPBE": [2.0, 1.7, 1.4]}}, "from_the_gas": {"about": "Of an ideal gas that is trapped at every collision, and then either leaves or takes this step, on 15 sites a nm².", "collisions_per_site_and_s_at_10_Pa": [6800.0, 6200.0, 5700.0], "log10_chance_per_collision": {"rev-vdW-DF2": [0.0, 0.0, 0.0], "r²SCAN+rVV10": [0.0, 0.0, 0.0], "optB88-vdW": [0.0, 0.0, 0.0], "RPBE": [-0.1, -0.6, -1.3], "range": [0.1, 0.6, 1.3], "range_without_RPBE": [0.0, 0.0, 0.0]}}}, "in_rev-vdW-DF2": {"apart": {"iPr-dad*": "N to 1 Si; C to 1 Si (×2); N to 1 Ni and 1 Si", "CH3CH(CH3)NCH*": "C to 2 Si; N to 1 Si"}, "along_the_path": {"before": {"eV_against_the_top_on_the_structures_mesh": -0.7, "parting_C12–C14_Å": 1.56, "bonded": "N to 1 Si; C to 1 Si (×2); N to 1 Ni and 1 Si"}, "top": {"eV_against_the_top_on_the_structures_mesh": 0.0, "parting_C12–C14_Å": 2.2, "bonded": "N to 1 Si (×2); C to 1 Si (×2)"}, "after": {"eV_against_the_top_on_the_structures_mesh": -0.08, "parting_C12–C14_Å": 2.7, "bonded": "N to 1 Si (×2); C to 1 Si (×2)"}}, "at_the_top": {"bonds_to_the_slab_Å": {"N11–Si(s)": [1.82], "C12–Si(s)": [1.89], "C14–Si(s)": [1.91], "N16–Si(s)": [1.85]}, "own_bonds_Å": {"C1–C5": 1.53, "C5–C7": 1.52, "C5–N11": 1.49, "N11–C12": 1.36, "C14–N16": 1.35, "N16–C17": 1.48, "C17–C19": 1.53, "C17–C23": 1.53}, "bader_charge_e": -2.27, "bader_charges_e": {"C1": 0.02, "C5": 0.34, "C7": 0.01, "N11": -1.39, "C12": -0.19, "C14": -0.16, "N16": -1.37, "C17": 0.33, "C19": 0.02, "C23": 0.02}, "work_function_eV": {"clean": 4.92, "with_it": 3.91}, "largest_move_of_a_slab_atom_Å": 0.42, "wavenumbers_cm-1": "220i 39 51 68 72 105 118 149 213 216 233 237 241 267 272 310 344 385 397 422 478 495 523 541 667 687 735 816 847 867 904 904 917 923 929 936 1080 1108 1109 1111 1149 1153 1190 1217 1246 1256 1296 1301 1334 1345 1350 1363 1369 1373 1425 1428 1431 1432 1442 1444 1450 1452 2903 2905 2930 2931 2934 2936 2992 2996 2999 3003 3003 3006 3011 3012 3014 3016", "structure_Å": "C1 0.00 0.00 3.20; H2 0.88 -0.02 2.54; H3 0.35 -0.05 4.24; H4 -0.52 0.96 3.05; C5 -0.92 -1.18 2.89; H6 -1.79 -1.15 3.58; C7 -0.22 -2.52 3.06; H8 -0.88 -3.36 2.80; H9 0.68 -2.58 2.42; H10 0.11 -2.64 4.10; N11 -1.49 -1.03 1.53; C12 -2.64 -0.31 1.39; H13 -2.99 0.19 2.30; C14 -4.35 -1.70 1.35; H15 -3.94 -2.09 2.30; N16 -5.61 -1.23 1.38; C17 -6.31 -0.95 2.66; H18 -7.25 -0.44 2.36; C19 -6.67 -2.26 3.36; H20 -5.77 -2.82 3.64; H21 -7.29 -2.89 2.70; H22 -7.24 -2.05 4.28; C23 -5.52 0.00 3.55; H24 -5.25 0.92 3.01; H25 -6.12 0.28 4.43; H26 -4.59 -0.47 3.92; Si(s) -0.69 -1.56 -0.02; Si(s) -3.11 0.40 -0.30; Si(s) -3.82 -2.53 -0.29; Si(s) -6.45 -0.99 -0.25"}}, "notes": ["Whatever has over nine atoms other than H is in a wider cell than the rest. Each energy is taken against its own cell's clean slab.", "No barrier was sought between the gas and its adsorbed state."], "doubts": ["Some of these results are doubtful; see the notes after them."], "notes_on_the_results": {"doubts": ["iPr-dad* moves an atom of the slab by 0.82 Å, so it doesn't simply lie on the face as that was cut."]}, "run_times": ["a search for a fragment's poses with the learned potential PET-MAD (146 atoms): 1,358 s on 16 vCPUs (AMD EPYC).", "a search for a step's saddles with the learned potential PET-MAD (146 atoms): 1,580 s on 16 vCPUs (AMD EPYC).", "rev-vdW-DF2 search for a saddle and its ends in our DFT code, with the learned potential PET-MAD choosing the steps (146 atoms): 1,056 s on 16 vCPUs (AMD EPYC).", "rev-vdW-DF2 relaxation of a slab in our DFT code (120 atoms): 55 s on 16 vCPUs (AMD EPYC).", "rev-vdW-DF2 single point on a slab in our DFT code, with a search for lower electronic states, 3 runs (120 to 146 atoms): 33 to 584 s each on 16 vCPUs (AMD EPYC).", "r²SCAN+rVV10 single point on a slab in our DFT code, with a search for lower electronic states, 2 runs (120 to 146 atoms): 370 to 533 s each on 16 vCPUs (AMD EPYC, Intel Xeon).", "optB88-vdW single point on a slab in our DFT code, with a search for lower electronic states, 2 runs (120 to 146 atoms): 115 to 307 s each on 16 vCPUs (AMD EPYC, Intel Xeon).", "RPBE single point on a slab in our DFT code, with a search for lower electronic states, 2 runs (120 to 146 atoms): 57 to 73 s each on 16 vCPUs (AMD EPYC).", "searches for saddles and their ends with a learned potential, and not DFT (146 atoms): 28 s on one shared H100.", "rev-vdW-DF2 force constants of an adsorbate by finite differences in our DFT code, 5 runs (146 atoms): 730 to 1,721 s each on 16 vCPUs (AMD EPYC, Intel Xeon)."]}